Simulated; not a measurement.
{"material": "Ta(110) on C(0001) (graphite structure)", "family": "metal films on ceramics with which they would react", "design": {"metal": "Ta(110)", "substrate": "graphite(0001)"}, "interface": "Ta(110) on C(0001) (graphite structure)", "metal_structure": "bcc", "model": "A clean film on a clean face, at 0 K. It is strained to a common cell with at least six of its atoms to a layer, and never to a smaller one or a multiple of that, even where the two lattices match, so it usually meets the face at many different sites. The work of adhesion is the work to part them, or twice the metal's surface energy if that is less. The contact angle follows from it by the Young–Dupré equation.", "method": "r²SCAN+rVV10 with PAW at 450 eV, in the DFT code. The learned potential PET-MAD searched for the face's reconstruction and the film's placing, and DFT relaxed the lowest that it found, with the ceramic's lower half held and the film's outer layers rigid. There is no dipole correction. The ceramic's surface energy is for a slab 50 Å thick, with four times the layers of the one under the film and all its atoms free, by r²SCAN+rVV10, with its own PAW datasets and a smooth cutoff centred on 450 eV, with a dipole correction and 0.05 eV of smearing. A slab half as thick gives the same within 1%. Each material's crystal, the ceramic's surface energy, the metal's and an insulator's band edges were calculated once beforehand, and aren't among this design's timed runs. The crystals and edges are from the DFT code, and a surface energy whose method isn't given above is from the DFT code.", "check_against_measurements": {"summary": "This method failed its check. On 45 pairs that would react, changes in the work of adhesion were 1.3 J/m² from those of liquid drops, mostly read at second hand, where 0.45 was allowed and predicting none gives 0.94. Under half of the large changes had the right sign. The drops' works were divided by 0.78, for temperature. A real drop lies on the products of its reaction, while this film lies on the unreacted crystal. The angle was not scored, and the height and any barrier are unchecked.", "properties": {}}, "caution": "Some of these results are doubtful; see the notes after them.", "work_of_adhesion_J_per_m2": 1.64, "work_to_part_J_per_m2": 1.64, "work_to_part_before_sides_relax_J_per_m2": 2.05, "work_to_part_by_PET_MAD_J_per_m2": 0.65, "given_back_as_sides_relax_J_per_m2": {"film": 0.1, "ceramic": 0.3}, "contact_angle_degrees": 115, "metal_surface_energy_J_per_m2": 2.86, "ceramic_surface_energy_mean_of_both_faces_J_per_m2": 0.22, "first_layer_above_highest_ceramic_atom_angstrom": 2.07, "first_layer_to_nearest_ceramic_atom": {"Ta–C": {"least_angstrom": 2.28, "mean_angstrom": 2.35, "film_atoms": 6, "film_atoms_near_the_least": 6, "near_means_within_angstrom": 0.35}}, "in_the_top_angstrom_of_a_cell_of_the_bare_face": "2 C", "area_angstrom2": 47.0, "film_principal_strains": [0.0398, -0.0194], "angle_as_laid_between_film_shortest_in_plane_bond_and_face_shortest_repeat_degrees": 13.9, "k_mesh": [4, 4, 1], "structure_relaxed_by_PET_MAD": {"cell_angstrom": [[-1.228, 6.379, 0.0], [-7.365, 0.0, 0.0], [0.0, 0.0, 30.963]], "elements": ["C", "C", "C", "C", "C", "C", "C", "C", "C", "C", "C", "C", "C", "C", "C", "C", "C", "C", "C", "C", "C", "C", "C", "C", "C", "C", "C", "C", "C", "C", "C", "C", "C", "C", "C", "C", "C", "C", "C", "C", "C", "C", "C", "C", "C", "C", "C", "C", "C", "C", "C", "C", "C", "C", "C", "C", "C", "C", "C", "C", "C", "C", "C", "C", "C", "C", "C", "C", "C", "C", "C", "C", "Ta", "Ta", "Ta", "Ta", "Ta", "Ta", "Ta", "Ta", "Ta", "Ta", "Ta", "Ta", "Ta", "Ta", "Ta", "Ta", "Ta", "Ta", "Ta", "Ta", "Ta", "Ta", "Ta", "Ta"], "positions_angstrom": [[-6.174, 6.362, 5.5], [-6.174, 2.109, 5.5], [-7.402, 4.235, 5.5], [-3.719, 6.362, 5.5], [-3.719, 2.109, 5.5], [-4.947, 4.235, 5.5], [-1.264, 6.362, 5.5], [-1.264, 2.109, 5.5], [-2.492, 4.235, 5.5], [-3.719, 0.692, 5.5], [-4.947, 2.818, 5.5], [-6.174, 4.944, 5.5], [-1.264, 0.692, 5.5], [-2.492, 2.818, 5.5], [-3.719, 4.944, 5.5], [-6.174, 0.692, 5.5], [-7.402, 2.818, 5.5], [-1.264, 4.944, 5.5], [-4.91, 0.0, 9.065], [-6.138, 2.126, 9.065], [-7.365, 4.252, 9.065], [-2.455, 0.0, 9.065], [-3.683, 2.126, 9.065], [-4.91, 4.252, 9.065], [0.0, 0.0, 9.065], [-1.228, 2.126, 9.065], [-2.455, 4.252, 9.065], [-4.91, 1.418, 9.065], [-6.138, 3.544, 9.065], [-7.365, 5.67, 9.065], [-2.455, 1.418, 9.065], [-3.683, 3.544, 9.065], [-4.91, 5.67, 9.065], [-7.365, 1.418, 9.065], [-1.228, 3.544, 9.065], [-2.455, 5.67, 9.065], [-4.933, 0.052, 12.857], [-6.161, 2.178, 12.856], [-7.388, 4.304, 12.856], [-2.478, 0.052, 12.861], [-3.705, 2.178, 12.862], [-4.933, 4.304, 12.862], [-0.023, 0.052, 12.855], [-1.25, 2.178, 12.86], [-2.478, 4.304, 12.86], [-3.705, 0.761, 12.86], [-4.933, 2.887, 12.86], [-6.16, 5.013, 12.859], [-1.25, 0.76, 12.86], [-2.478, 2.887, 12.862], [-3.705, 5.013, 12.862], [-6.161, 0.761, 12.856], [-7.388, 2.887, 12.859], [-1.25, 5.013, 12.857], [-4.892, 0.145, 16.215], [-6.115, 2.267, 16.212], [-7.363, 4.391, 16.286], [-2.451, 0.167, 16.293], [-3.669, 2.272, 16.309], [-4.888, 4.418, 16.448], [-7.351, 0.151, 16.203], [-1.211, 2.278, 16.347], [-2.446, 4.399, 16.209], [-4.9, 1.572, 16.21], [-6.134, 3.675, 16.427], [-7.351, 5.823, 16.312], [-2.44, 1.566, 16.209], [-3.656, 3.704, 16.295], [-4.906, 5.829, 16.227], [-7.341, 1.549, 16.272], [-1.208, 3.696, 16.199], [-2.441, 5.818, 16.356], [-5.837, 5.676, 18.46], [-8.493, 6.706, 18.5], [-11.124, 7.81, 18.51], [-6.414, 8.846, 18.445], [-9.095, 9.889, 18.477], [-10.523, 4.629, 18.474], [-5.514, 4.068, 20.783], [-8.169, 5.122, 20.787], [-10.832, 6.197, 20.796], [-6.126, 7.26, 20.767], [-8.787, 8.321, 20.793], [-11.448, 9.396, 20.789], [-5.82, 5.665, 23.133], [-8.48, 6.728, 23.133], [-11.14, 7.791, 23.133], [-6.434, 8.854, 23.133], [-9.094, 9.917, 23.133], [-10.526, 4.602, 23.133], [-5.514, 4.07, 25.463], [-8.173, 5.133, 25.463], [-10.833, 6.196, 25.463], [-6.127, 7.259, 25.463], [-8.787, 8.322, 25.463], [-11.447, 9.385, 25.463]]}, "structure_relaxed_by_DFT": {"cell_angstrom": [[-1.228, 6.379, 0.0], [-7.365, 0.0, 0.0], [0.0, 0.0, 30.963]], "elements": ["C", "C", "C", "C", "C", "C", "C", "C", "C", "C", "C", "C", "C", "C", "C", "C", "C", "C", "C", "C", "C", "C", "C", "C", "C", "C", "C", "C", "C", "C", "C", "C", "C", "C", "C", "C", "C", "C", "C", "C", "C", "C", "C", "C", "C", "C", "C", "C", "C", "C", "C", "C", "C", "C", "C", "C", "C", "C", "C", "C", "C", "C", "C", "C", "C", "C", "C", "C", "C", "C", "C", "C", "Ta", "Ta", "Ta", "Ta", "Ta", "Ta", "Ta", "Ta", "Ta", "Ta", "Ta", "Ta", "Ta", "Ta", "Ta", "Ta", "Ta", "Ta", "Ta", "Ta", "Ta", "Ta", "Ta", "Ta"], "positions_angstrom": [[-6.174, 6.362, 5.5], [-6.174, 2.109, 5.5], [-7.402, 4.235, 5.5], [-3.719, 6.362, 5.5], [-3.719, 2.109, 5.5], [-4.947, 4.235, 5.5], [-1.264, 6.362, 5.5], [-1.264, 2.109, 5.5], [-2.492, 4.235, 5.5], [-3.719, 0.692, 5.5], [-4.947, 2.818, 5.5], [-6.174, 4.944, 5.5], [-1.264, 0.692, 5.5], [-2.492, 2.818, 5.5], [-3.719, 4.944, 5.5], [-6.174, 0.692, 5.5], [-7.402, 2.818, 5.5], [-1.264, 4.944, 5.5], [-4.91, 0.0, 9.065], [-6.138, 2.126, 9.065], [-7.365, 4.252, 9.065], [-2.455, 0.0, 9.065], [-3.683, 2.126, 9.065], [-4.91, 4.252, 9.065], [0.0, 0.0, 9.065], [-1.228, 2.126, 9.065], [-2.455, 4.252, 9.065], [-4.91, 1.418, 9.065], [-6.138, 3.544, 9.065], [-7.365, 5.67, 9.065], [-2.455, 1.418, 9.065], [-3.683, 3.544, 9.065], [-4.91, 5.67, 9.065], [-7.365, 1.418, 9.065], [-1.228, 3.544, 9.065], [-2.455, 5.67, 9.065], [-4.924, 0.062, 12.503], [-6.151, 2.188, 12.503], [-7.379, 4.314, 12.506], [-2.469, 0.062, 12.51], [-3.696, 2.188, 12.509], [-4.924, 4.314, 12.509], [-0.013, 0.062, 12.504], [-1.241, 2.188, 12.511], [-2.468, 4.314, 12.509], [-3.696, 0.771, 12.508], [-4.924, 2.897, 12.507], [-6.152, 5.023, 12.506], [-1.241, 0.77, 12.509], [-2.469, 2.897, 12.512], [-3.696, 5.023, 12.51], [-6.152, 0.771, 12.502], [-7.379, 2.897, 12.508], [-1.241, 5.023, 12.506], [-4.896, 0.153, 15.789], [-6.114, 2.28, 15.803], [-7.362, 4.398, 15.895], [-2.455, 0.176, 15.888], [-3.672, 2.284, 15.93], [-4.892, 4.43, 15.993], [-7.352, 0.165, 15.82], [-1.216, 2.284, 15.999], [-2.447, 4.412, 15.828], [-4.899, 1.585, 15.787], [-6.13, 3.688, 15.99], [-7.35, 5.833, 15.927], [-2.443, 1.573, 15.818], [-3.66, 3.718, 15.892], [-4.909, 5.837, 15.8], [-7.341, 1.562, 15.887], [-1.21, 3.704, 15.827], [-2.442, 5.832, 15.997], [-5.856, 5.692, 18.027], [-8.491, 6.682, 18.099], [-11.126, 7.805, 18.098], [-6.393, 8.793, 18.029], [-9.104, 9.871, 18.082], [-10.513, 4.614, 18.082], [-5.511, 4.054, 20.393], [-8.169, 5.107, 20.397], [-10.831, 6.177, 20.408], [-6.125, 7.242, 20.378], [-8.784, 8.309, 20.408], [-11.446, 9.378, 20.397], [-5.818, 5.648, 22.698], [-8.478, 6.711, 22.698], [-11.137, 7.774, 22.698], [-6.432, 8.838, 22.698], [-9.091, 9.901, 22.698], [-10.523, 4.585, 22.698], [-5.511, 4.054, 25.028], [-8.171, 5.117, 25.028], [-10.83, 6.18, 25.028], [-6.125, 7.243, 25.028], [-8.784, 8.306, 25.028], [-11.444, 9.369, 25.028]]}, "notes_on_the_results": {"warnings": ["The ceramic itself would cleave for less than the work of adhesion, at 0.43 J/m².", "The film lies on a thinner slab than the surface energy is for, and wasn't tried on a thicker one.", "PET-MAD has no long-range dispersion, and widens the gaps between this crystal's layers. The lowest is held 6% too wide. DFT may have stopped before the upper ones closed, so a rise of the whole top layer isn't the film's doing, and the work to part may be a little low.", "By PET-MAD's energies of known phases, these two would react, by 0.69 eV an atom. This is their contact before any new phase has grown."]}, "run_times": ["search of a film's placings with PET-MAD (96 atoms): 56 s on 16 vCPUs (AMD EPYC).", "r²SCAN+rVV10 relaxation of a slab, 5 runs (24 to 96 atoms): 46 to 437 s each on 16 vCPUs (Intel Xeon)."]}